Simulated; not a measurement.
{"formula": "Mg2ZnTe3", "space_group": "Cc", "property": "relaxed structure and formation energy", "method": {"name": "r²SCAN+rVV10", "program": "dft", "known_error": "On compounds with a large volume per atom in our tests, it missed measured formation enthalpies by 0.06 eV per atom and volumes by 1.7% on average. Its competing phases and elements may have used one too. Put on one zero, their energies agreed within 0.13 meV per atom in nine of ten, but about one magnetic run in fifty ended in another state."}, "notes": ["A learned potential took the relaxation's first steps, and DFT finished it. No distortion of lower symmetry was looked for, except any that an order of spins or orbitals brings, so the crystal may be unstable against one.", "The values with spin–orbit coupling rest on a further run, with no atom moved. All the others leave it out.", "The hull is built from a list of measured and predicted phases of these elements, in the same method. Most of those were relaxed by a learned potential and then loosely by DFT, which in a few left the potential's cell as it was.", "A label such as Mg1 counts that element's sites, in the structure's order.", "The formation energy is relative to hcp Mg, hcp Zn and trigonal Te.", "Our list of phases has no other structure of this formula, so none was compared.", "The gap in r²SCAN+rVV10 is typically 20 to 30% too narrow, by our tests.", "With spin–orbit coupling a gap in r²SCAN+rVV10 is usually too narrow, so it needn't be nearer the real one than the gap without."], "values": {"formation_energy_eV_per_atom": -0.85, "energy_above_hull_meV_per_atom": 14, "cohesive_energy_eV_per_atom": 2.99, "band_gap_eV": 2.6, "gap_is_direct": true, "least_direct_gap_eV": 2.6, "density_g_per_cm3": 4.35, "volume_Å3_per_atom": 31.58, "magnetic_order": "none", "formation_energy_with_spin_orbit_eV_per_atom": -0.841, "band_gap_with_spin_orbit_eV": 2.35, "least_direct_gap_with_spin_orbit_eV": 2.35, "dimensions_of_bonding": 3, "is_polar": true, "nearest_neighbours_Å": {"Zn–Te": 2.65, "Mg–Te": 2.77}, "neighbours": {"Mg1": "4 Te (3 at 2.78 and 1 at 2.80 Å) [MgTe₄ tetrahedron]", "Mg2": "4 Te (1 at 2.77, 2 at 2.78 and 1 at 2.79 Å) [MgTe₄ tetrahedron]", "Zn": "4 Te (3 at 2.65 and 1 at 2.66 Å) [ZnTe₄ tetrahedron]", "Te1": "1 Zn at 2.65 Å and 3 Mg at 2.78 Å", "Te2": "1 Zn at 2.65 Å and 3 Mg (1 at 2.77 and 2 at 2.78 Å)", "Te3": "2 Zn at 2.65 and 2.66 Å and 2 Mg at 2.79 and 2.80 Å"}, "lowest_mixture_of_other_formulas": [{"formula": "MgTe", "space_group": "P6_3mc", "share_of_atoms": 0.667, "formation_energy_eV_per_atom": -1.029, "structure_is_from": "the Materials Project"}, {"formula": "ZnTe", "space_group": "F-43m", "share_of_atoms": 0.333, "formation_energy_eV_per_atom": -0.534, "structure_is_from": "the Materials Project"}], "energy_above_that_mixture_meV_per_atom": 14}, "structure": {"cell": {"a": 7.737, "b": 13.444, "c": 7.714, "beta": 109.17}, "sites": [["Mg", "4a", 0, 0.0841, 0], ["Mg", "4a", 0.0006, 0.253, 0.5006], ["Zn", "4a", 0.0012, 0.4199, 0.0014], ["Te", "4a", 0.3633, 0.4159, 0.1189], ["Te", "4a", 0.3799, 0.2421, 0.6199], ["Te", "4a", 0.3824, 0.077, 0.1364]], "relaxed_in": "r²SCAN+rVV10", "before_relaxation": {"source": "a calculated one from the Alexandria database", "space_group": "Cc", "cell": {"a": 7.835, "b": 13.61, "c": 7.819, "beta": 109.27}, "sites": [["Mg", "4a", 0, 0.0834, 0], ["Mg", "4a", 0.0011, 0.2535, 0.5008], ["Zn", "4a", 0.0013, 0.419, 0.0019], ["Te", "4a", 0.3646, 0.4153, 0.1195], ["Te", "4a", 0.3802, 0.2433, 0.6207], ["Te", "4a", 0.3823, 0.0769, 0.1359]]}}, "notes_on_the_results": {"notes": ["Through its 4 Te, each Mg shares corners with 7 Mg (Mg–Te–Mg 105 to 109°) and 5 Zn. Through its 4 Te, Zn shares corners with 10 Mg and 2 Zn (Zn–Te–Zn 113°).", "The relaxed crystal is itself among the listed phases, one from Alexandria.", "No moments survive from a start with parallel spins.", "The band gap is direct, at Γ."]}, "run_times": {"relaxation_and_ground_state": ["The learned potential PET-MAD, first guess at the structure, which DFT may not use (12 atoms): 12 s on 4 vCPUs (Intel Xeon).", "r²SCAN+rVV10 single point, 3 runs (12 atoms): from 8 s (3×3×3 k-mesh) to 29 s (5×5×5 k-mesh) on 4 vCPUs (AMD EPYC), summing to 53 s.", "r²SCAN+rVV10 relaxation (12 atoms, 3×3×3 k-mesh, 4 steps): 18 s on 16 vCPUs (Intel Xeon).", "r²SCAN+rVV10 single point with band energies (12 atoms, 3×3×3 k-mesh, bands at 80 k-points): 12 s on 16 vCPUs (AMD EPYC).", "r²SCAN+rVV10 single point with band energies (12 atoms, 3×3×3 k-mesh, bands at 5 k-points): 3 s on one H100 GPU.", "r²SCAN+rVV10+SOC single point with band energies, 2 runs (12 atoms, 3×3×3 k-mesh): 12 s (with a search for the band edges over many further k-points) and 23 s (bands at 10 k-points) on 16 vCPUs.", "Together these used 22 vCPU-minutes and 3 s of an H100."]}}